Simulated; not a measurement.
{"formula": "CaSc2O4", "space_group": "Pnma", "property": "thermal expansion", "method": {"name": "the quasi-harmonic approximation to first order (Grüneisen's relation), by finite displacements in r²SCAN", "program": "The DFT code for the forces and stresses, with our own scripts for the phonons and their sums", "known_error": "In our test of r²SCAN on 31 insulators without moments, mostly simple and all bonded in three dimensions, the mean coefficient near 300 K was typically 9% from the measured one, and nine in ten were within 20%, while the seven whose axes were compared, all uniaxial, were typically 1 × 10⁻⁶/K off along an axis and 4 at worst, which a crystal that expands more may exceed."}, "notes": ["The phonons are frozen waves at 2 special wavevectors, in supercells of up to 56 atoms, with the crystal pulled and pushed by up to 0.8%.", "The modes and the stiffness are kept as at 0 K, so above 300 K a real crystal's coefficient usually rises further than these do.", "The full quasi-harmonic approximation, which lets the crystal soften as it swells and here, as a simplification, takes each frequency as a straight line in the strain, tends to overshoot in insulators.", "The listed modes are at the volume of 0 K, and their Grüneisen parameters are for pressure from all sides. A single mode's is less sure than a group's, above all at a low frequency.", "Left out are defects, melting and other changes of phase, and any anharmonicity beyond the modes' shift with strain.", "A mean coefficient is over the directions, and at one temperature unless a range is named. The bulk moduli are Reuss's bound. Those at 0 and 300 K are the static lattice's at those temperatures' volumes, so they have only the softening that comes from swelling. The modes are grouped by frequency, and their Grüneisen parameters are weighted by heat capacity. Those, the thermal pressures and any compliances are at the volume of 0 K with zero-point motion, and the mean coefficient is the thermal pressure over three times the modulus there.", "Wavevectors q are in the reciprocal axes of the conventional cell.", "The remaining notes are on the crystal's structure and ground state.", "The gap in r²SCAN is typically 20 to 30% too narrow, by our tests."], "structure": {"cell": {"a": 9.44, "b": 3.138, "c": 11.095}, "sites": [["Ca", "4c", 0.2443, 0.25, 0.1527], ["Sc", "4c", 0.0701, 0.25, 0.3876], ["Sc", "4c", 0.0802, 0.25, 0.893], ["O", "4c", 0.08, 0.25, 0.5756], ["O", "4c", 0.2923, 0.25, 0.8281], ["O", "4c", 0.3765, 0.25, 0.524], ["O", "4c", 0.4781, 0.25, 0.284]], "relaxed_in": "r²SCAN", "starting_structure": "a measured one from the Crystallography Open Database"}, "values": {"mean_linear_expansion_at_300_K_1e-6_per_K": 10.1, "expansion_by_axis_at_300_K_1e-6_per_K": {"a": 12.9, "b": 8.9, "c": 8.4}, "thermal_pressure_by_axis_at_300_K_MPa_per_K": {"a": 4.5, "b": 4.8, "c": 4.5}, "compliances_at_0_K_per_TPa": {"S11": 4.84, "S22": 3.26, "S33": 3.99, "S12": -0.74, "S13": -1.24, "S23": -0.78}, "mean_linear_expansion_by_temperature_1e-6_per_K": {"100 K": 4.0, "200 K": 8.2, "300 K": 10.1, "400 K": 10.9, "500 K": 11.4, "700 K": 11.8, "1000 K": 12.0, "1300 K": 12.1}, "mean_linear_expansion_from_300_to_1000_K_1e-6_per_K": 11.5, "fully_quasi_harmonic_expansion_at_300_K_1e-6_per_K": 10.5, "mean_gruneisen_parameter_at_300_K": 1.67, "mean_frequency_by_third_of_the_modes_cm-1": {"lowest": 183, "middle": 338, "highest": 508}, "gruneisen_parameter_by_third_of_the_modes": {"lowest": 2.0, "middle": 1.7, "highest": 1.2}, "part_of_mean_expansion_by_third_of_the_modes_1e-6_per_K": {"lowest": 4.7, "middle": 3.5, "highest": 1.9}, "thermal_pressure_at_300_K_MPa_per_K": 4.6, "zero_point_swelling_percent_of_volume": 0.82, "volume_at_300_K_Å3_per_atom": 11.89, "density_at_300_K_g_per_cm3": 3.87, "static_bulk_modulus_GPa": 156, "bulk_modulus_at_0_K_GPa": 152, "bulk_modulus_at_300_K_GPa": 150, "heat_capacity_at_constant_pressure_at_300_K_J_per_K_mol_atoms": 20.0, "specific_heat_at_300_K_J_per_g_K": 0.72, "calculated_wavevectors": [{"at": "q = (0, 0, 1/2)", "percent_of_zone": 50.0, "modes_as_cm-1_and_gruneisen_parameter": [[66, 0.7], [66, 0.7], [69, 1.8], [69, 1.8], [124, 1.7], [124, 1.7], [125, 2.9], [125, 2.9], [140, 3.2], [140, 3.2], [141, 1.8], [141, 1.8], [151, 2.8], [151, 2.8], [156, 1.7], [156, 1.7], [161, 1.5], [161, 1.5], [169, 1.0], [169, 1.0], [189, 1.66], [189, 1.66], [189, 2.44], [189, 2.44], [208, 2.47], [208, 2.47], [237, 1.71], [237, 1.71], [261, 2.53], [261, 2.53], [280, 1.86], [280, 1.86], [285, 1.51], [285, 1.51], [298, 2.82], [298, 2.82], [303, 2.49], [303, 2.49], [305, 1.4], [305, 1.4], [317, 1.36], [317, 1.36], [319, 2.61], [319, 2.61], [350, 1.29], [350, 1.29], [351, 2.07], [351, 2.07], [360, 1.64], [360, 1.64], [368, 1.32], [368, 1.32], [370, 1.68], [370, 1.68], [383, 1.7], [383, 1.7], [384, 1.51], [384, 1.51], [403, 1.43], [403, 1.43], [437, 1.52], [437, 1.52], [440, 1.12], [440, 1.12], [440, 1.48], [440, 1.48], [453, 1.16], [453, 1.16], [471, 1.04], [471, 1.04], [496, 0.94], [496, 0.94], [541, 1.05], [541, 1.05], [574, 0.97], [574, 0.97], [605, 0.96], [605, 0.96], [637, 0.96], [637, 0.96], [655, 1.08], [655, 1.08], [699, 1.02], [699, 1.02]]}, {"at": "q = (0, 1/2, 1/2)", "percent_of_zone": 50.0, "modes_as_cm-1_and_gruneisen_parameter": [[149, 4.2], [149, 4.2], [151, 2.8], [151, 2.8], [154, 3.3], [154, 3.3], [163, 3.1], [163, 3.1], [214, 0.86], [214, 0.86], [216, 1.1], [216, 1.1], [220, 1.08], [220, 1.08], [225, 0.82], [225, 0.82], [228, 1.27], [228, 1.27], [233, 1.45], [233, 1.45], [256, 1.47], [256, 1.47], [259, 1.51], [259, 1.51], [265, 1.68], [265, 1.68], [280, 2.16], [280, 2.16], [280, 1.76], [280, 1.76], [284, 1.63], [284, 1.63], [306, 1.28], [306, 1.28], [328, 1.22], [328, 1.22], [331, 1.35], [331, 1.35], [332, 1.38], [332, 1.38], [361, 1.62], [361, 1.62], [366, 1.67], [366, 1.67], [373, 1.5], [373, 1.5], [373, 1.38], [373, 1.38], [379, 1.61], [379, 1.61], [389, 1.45], [389, 1.45], [395, 1.63], [395, 1.63], [421, 1.85], [421, 1.85], [422, 1.63], [422, 1.63], [428, 1.39], [428, 1.39], [434, 1.33], [434, 1.33], [456, 1.23], [456, 1.23], [465, 1.35], [465, 1.35], [467, 1.4], [467, 1.4], [475, 0.87], [475, 0.87], [478, 1.05], [478, 1.05], [492, 1.1], [492, 1.1], [495, 1.02], [495, 1.02], [578, 1.06], [578, 1.06], [580, 0.91], [580, 0.91], [586, 1.11], [586, 1.11], [598, 1.09], [598, 1.09]]}]}, "measured": ["Measured: density 3.89 g/cm³.", "Measured: volume 12.20 Å³/atom (diffraction).", "Measured: volume 11.80 Å³/atom (diffraction)."], "ground_state": {"method": "r²SCAN", "program": "dft", "energy_above_hull_meV_per_atom": 0, "magnetic_order": "none"}, "notes_on_the_results": {"notes": ["As a check, a set that samples the zone more coarsely (one special wavevector, in a supercell of 56 atoms) gives a mean coefficient of 9.6 × 10⁻⁶/K and a mean Grüneisen parameter of 1.60, both at 300 K. Along an axis the two sets' coefficients differ by up to 0.9 × 10⁻⁶/K. Both sets were chosen by the learned potentials PET-OMAD and PET-MAD, which give 10.9 and 10.2 × 10⁻⁶/K for the mean coefficient at 300 K, on structures that the potentials relaxed and DFT didn't.", "In the coarser set of wavevectors, the Grüneisen parameters of the groups of modes differ by up to 0.17, and their mean frequencies by up to 18%.", "No mode at these wavevectors has a negative Grüneisen parameter.", "In DFT the crystal has no imaginary mode at the wavevectors that were calculated for these numbers, near the volume that zero-point motion gives it. It is stable throughout the zone in the learned potentials PET-OMAD, PET-MAD and PET-OMat, on structures that the potentials relaxed and DFT didn't.", "A separate calculation of its harmonic spectrum, by frozen waves, found no imaginary mode at its own wavevectors."]}, "run_times": {"this_property": ["The learned potential PET-OMAD, relaxation, and quasi-harmonic phonons in supercells (28-atom unit cell): 15 min on 4 vCPUs (Intel Xeon).", "The learned potential PET-MAD, relaxation, and quasi-harmonic phonons in supercells (28-atom unit cell): 19 min on 4 vCPUs (Intel Xeon).", "The learned potential PET-OMat, relaxation, and quasi-harmonic phonons in supercells (28-atom unit cell): 16 min on 4 vCPUs (AMD EPYC).", "r²SCAN single point, 44 runs (28 atoms, 84 k-points): 20 to 32 s each on 4 vCPUs (AMD EPYC), summing to 21 min.", "r²SCAN single point, 216 runs (56 atoms, 16 k-points): 15 to 32 s each on 16 vCPUs (AMD EPYC), summing to 73 min.", "Together these used 24 vCPU-hours."]}}